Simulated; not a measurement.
{"formula": "NbVO4", "space_group": "P2_1/c", "property": "effective masses", "method": {"name": "r²SCAN+U without spin–orbit coupling or phonons, as the bare bands' conductivity masses, averaged over each edge's carriers at 300 K", "program": "The DFT code and BoltzTraP2 26.3.1"}, "notes": ["A carrier's mass is the harmonic mean over directions.", "The distance to the next band is the least at one k-point, among the states within 0.1 eV of the edge.", "The moments are held in their order, which a real crystal may have lost at 300 K. Another order, even of nearly the same energy, can halve or double a heavy mass.", "These masses can depend strongly on the U, and with the same U two codes differed by a quarter in one of our tests. Real carriers in such a crystal may hop as small polarons, which are left out.", "The remaining notes are on the crystal's structure and ground state.", "In our tests on oxides, the gap in r²SCAN with a U missed measured ones by 0.5 eV on average, and was about as often too wide as too narrow.", "r²SCAN+U can choose the wrong magnetic order, or give one to a crystal that really has none."], "caution": "Some of these results are doubtful; see the notes after them.", "values": {"electron_mass_mₑ": 1.1, "electron_masses_by_direction_mₑ": {"along c": 0.54, "along b": 1.4, "normal to the bc plane": 8.2}, "electron_density_of_states_mass_mₑ": 1.5, "effective_density_of_conduction_states_at_300_K_per_cm3": 4.5e+19, "distance_to_the_next_conduction_band_of_its_spin_eV": 0.02, "hole_mass_mₑ": 6.6, "hole_masses_by_direction_mₑ": {"at 12° from c": 4.7, "along b": 6.2, "at 12° from the normal to the bc plane": 13}, "hole_density_of_states_mass_mₑ": 11, "effective_density_of_valence_states_at_300_K_per_cm3": 8.7e+20, "distance_to_the_next_valence_band_of_its_spin_eV": 0.0}, "structure": {"cell": {"a": 5.602, "b": 4.691, "c": 5.581, "beta": 114.42}, "sites": [["Nb", "2a", 0, 0, 0], ["V", "2d", 0.5, 0, 0.5], ["O", "4e", 0.1454, 0.203, 0.3412], ["O", "4e", 0.342, 0.6974, 0.6444]], "relaxed_in": "r²SCAN+U (U = 1 eV on V)", "starting_structure": "a calculated one from the Alexandria database"}, "ground_state": {"method": "r²SCAN+U", "program": "dft", "energy_above_hull_meV_per_atom": 15, "magnetic_order": "antiferromagnetic"}, "notes_on_the_results": {"notes": ["The gap of these bands, 0.89 eV, is well under HSE06's, 1.97, but HSE06 can overstate the gaps of such compounds, so either may be the nearer.", "The magnetic cell is twice as large as the crystal's primitive cell. That folds the bands, so the next band can be the same one, brought from another wavevector.", "The remaining notes are on the crystal's structure and ground state.", "The crystal lies 15 meV per atom above another structure of this formula, one from OQMD in space group C2/m."], "on_the_method": {"known_error": "We have no test on magnets or on bands as narrow as its holes', whose masses depend strongly on the functional and the U, and whose real carriers often hop as small polarons."}}, "run_times": {"this_property": ["r²SCAN+U single point with band energies, 6 runs (24 atoms, 144 k-points, spin-polarised): from 20 s (bands at 1 k-point) to 97 s (bands at 320 k-points) on 16 vCPUs (AMD EPYC), summing to 5.7 min.", "BoltzTraP2, band interpolation and Boltzmann transport (24 atoms, 16 bands, 566 irreducible k-points): 11 s on 4 vCPUs (AMD EPYC).", "Together these used 92 vCPU-minutes."]}}